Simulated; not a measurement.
{"material": "amorphous Ge₂Y₂O₇ on Si", "family": "amorphous insulators on silicon, germanium and other cubic channels", "design": {"channel": "Si", "host": "Ge", "guest": "Y", "share": 0.5, "nitrogen": 0}, "what": "one cell of amorphous Ge₂Y₂O₇", "formula": "Y20Ge20O70", "method": "Quenched from the melt with the learned potential PET-MAD, which also gave the vibrations, and relaxed with its cell in r²SCAN (our DFT code). The gap with vibrations is from one snapshot, so its difference from the gap at rest is noisy. A gap is at Γ. It passes over one filled level for every 20 anions, and up to as many empty ones that are spread over fewer than ten atoms. The optical permittivity is from r²SCAN in VASP.", "check_against_measurements": {"summary": "This method failed its check, against internal photoemission from one group on 12 channels and photoemission from seven groups on silicon. Between channels, a change in the insulator's conduction edge over the channel's valence edge was 0.68 eV off (root mean square), where 0.5 was allowed and predicting no change gives 0.70. A change of insulator was 0.69 eV off for electrons, against 0.64, and 0.87 for holes, against 0.92. Without silica, both were about twice as far off as predicting no change. Against internal photoemission, the conduction edges of insulators other than silica lay 0.5 eV too low on silicon, on average, and 0.5 eV too high on germanium. Barriers for holes were 0.7 eV too high on average, and Al₂O₃'s and HfO₂'s on silicon 0.9 to 2.3 eV too high. Nine of the alloy channels weren't compared, SiGe among them. The channel's gap, which the barrier for electrons subtracts, is unchecked, as are the density, the permittivity and the bonds.", "properties": {}}, "caveats": ["By our own rule, a cell is partly crystallised if its cations' strongest Bragg peak is over half a perfect crystal's. Glassy ones have 0.15 to 0.4 of it, and some lie between.", "The hybrid's gaps of these glasses can miss those of real films by about 2 eV either way. Silica's is 9.9 eV against a measured 8.9 (Afanas'ev and Stesmans, 2000)."], "quench_ps": 13.8, "partly_crystallised": false, "density_g_cm3": 4.262, "optical_permittivity_zz": 3.107, "gap_ev": {"r2scan": 3.884, "hse06": 4.982, "dielectric_dependent_pbe0": 6.429, "dielectric_dependent_pbe0_with_vibrations": 6.149}, "cations": {"Ge": {"anions_around": 4.1, "median_bond_angstrom": 1.757}, "Y": {"anions_around": 6.35, "median_bond_angstrom": 2.308}}, "largest_force_left_ev_angstrom": 0.058, "structure_from_learned_potential": {"lattice_angstrom": [[11.951, 0.0, 0.0], [0.0, 11.951, 0.0], [0.0, 0.0, 11.951]], "sites_fractional": [["Y", 0.8263, 0.7545, 0.9418], ["O", 0.2927, 0.449, 0.2051], ["O", 0.7843, 0.5213, 0.3032], ["Y", 0.1476, 0.885, 0.0968], ["Ge", 0.3515, 0.8479, 0.8498], ["Y", 0.5374, 0.4702, 0.5679], ["O", 0.2291, 0.5582, 0.8396], ["Ge", 0.461, 0.6584, 0.328], ["Ge", 0.8776, 0.9841, 0.0654], ["O", 0.7649, 0.0343, 0.412], ["Ge", 0.6695, 0.8725, 0.7373], ["O", 0.6043, 0.0072, 0.2162], ["O", 0.1146, 0.214, 0.7191], ["Ge", 0.0469, 0.3936, 0.0333], ["Ge", 0.5005, 0.2164, 0.5983], ["Ge", 0.2435, 0.5155, 0.5628], ["O", 0.4072, 0.4208, 0.8528], ["O", 0.7549, 0.2597, 0.2929], ["Ge", 0.0104, 0.4184, 0.5441], ["O", 0.7086, 0.7421, 0.7889], ["O", 0.692, 0.4994, 0.6727], ["O", 0.606, 0.4116, 0.222], ["O", 0.9684, 0.941, 0.4194], ["Y", 0.8475, 0.2322, 0.1294], ["O", 0.4416, 0.304, 0.497], ["O", 0.4694, 0.3456, 0.0494], ["Ge", 0.9994, 0.6396, 0.123], ["O", 0.1348, 0.849, 0.4942], ["O", 0.9682, 0.3982, 0.9096], ["O", 0.2503, 0.8164, 0.9476], ["O", 0.6654, 0.4673, 0.9659], ["O", 0.6639, 0.3896, 0.4653], ["O", 0.4814, 0.7729, 0.8603], ["O", 0.086, 0.6995, 0.0248], ["Y", 0.1271, 0.7107, 0.8425], ["Y", 0.6186, 0.1254, 0.3454], ["O", 0.39, 0.9851, 0.8491], ["O", 0.558, 0.6656, 0.2169], ["O", 0.901, 0.4557, 0.6387], ["O", 0.7461, 0.9187, 0.0493], ["Ge", 0.118, 0.9675, 0.4072], ["O", 0.1333, 0.8438, 0.7035], ["O", 0.9642, 0.8721, 0.041], ["O", 0.0368, 0.6834, 0.2588], ["Y", 0.5885, 0.0245, 0.0009], ["Y", 0.8287, 0.6312, 0.6998], ["O", 0.4939, 0.6486, 0.6237], ["O", 0.3207, 0.6763, 0.2983], ["Y", 0.3971, 0.3778, 0.3366], ["O", 0.5091, 0.1619, 0.8955], ["Ge", 0.5605, 0.2889, 0.1438], ["O", 0.8945, 0.1082, 0.9927], ["O", 0.0163, 0.2771, 0.5092], ["Ge", 0.3872, 0.129, 0.8216], ["O", 0.4785, 0.5293, 0.3982], ["O", 0.155, 0.9522, 0.2706], ["Y", 0.5676, 0.3378, 0.8787], ["O", 0.3519, 0.473, 0.6496], ["O", 0.8567, 0.6538, 0.1049], ["O", 0.1781, 0.3668, 0.9684], ["O", 0.59, 0.1216, 0.532], ["O", 0.1295, 0.4475, 0.6317], ["O", 0.6446, 0.9682, 0.8416], ["Ge", 0.7139, 0.396, 0.3336], ["O", 0.4327, 0.6141, 0.997], ["O", 0.7681, 0.3418, 0.8241], ["O", 0.4888, 0.2285, 0.2568], ["O", 0.7902, 0.9197, 0.6657], ["O", 0.948, 0.7523, 0.7872], ["Ge", 0.4867, 0.7789, 0.5576], ["Y", 0.1806, 0.5588, 0.2983], ["Y", 0.6963, 0.5517, 0.125], ["Y", 0.7731, 0.0836, 0.5889], ["O", 0.0586, 0.501, 0.1358], ["O", 0.5698, 0.8758, 0.6282], ["Ge", 0.0631, 0.1607, 0.593], ["Y", 0.0942, 0.1678, 0.9327], ["O", 0.5668, 0.314, 0.6873], ["Ge", 0.7733, 0.3759, 0.6778], ["O", 0.6586, 0.2068, 0.0718], ["Ge", 0.2311, 0.7989, 0.6004], ["O", 0.2081, 0.6557, 0.5586], ["O", 0.8044, 0.8207, 0.2999], ["O", 0.8811, 0.0378, 0.2081], ["Ge", 0.8548, 0.9548, 0.3305], ["Y", 0.6422, 0.8364, 0.1992], ["O", 0.357, 0.8475, 0.5427], ["Ge", 0.5151, 0.7341, 0.002], ["O", 0.251, 0.4553, 0.4314], ["O", 0.014, 0.5112, 0.431], ["O", 0.4999, 0.8642, 0.0683], ["O", 0.8327, 0.407, 0.0776], ["O", 0.311, 0.7563, 0.7392], ["O", 0.9583, 0.0617, 0.6213], ["O", 0.0267, 0.2629, 0.0943], ["Y", 0.404, 0.5981, 0.7926], ["O", 0.2741, 0.2021, 0.8705], ["O", 0.3933, 0.1524, 0.6764], ["O", 0.889, 0.7134, 0.5461], ["Y", 0.2333, 0.3705, 0.7826], ["Y", 0.8953, 0.6535, 0.3794], ["Ge", 0.8171, 0.4414, 0.9292], ["O", 0.1467, 0.0314, 0.0115], ["O", 0.5277, 0.7637, 0.4144], ["O", 0.7941, 0.2536, 0.6119], ["Y", 0.968, 0.866, 0.6235], ["O", 0.6579, 0.7099, 0.0285], ["O", 0.8453, 0.5775, 0.8802], ["O", 0.148, 0.0881, 0.4896], ["Y", 0.3316, 0.4621, 0.0273]]}, "structure_after_r2scan": {"lattice_angstrom": [[11.962, -0.171, 0.066], [-0.171, 12.031, -0.143], [0.066, -0.143, 11.782]], "sites_fractional": [["Y", 0.8354, 0.7521, 0.9465], ["O", 0.2875, 0.4415, 0.2063], ["O", 0.7861, 0.5264, 0.3083], ["Y", 0.1433, 0.8882, 0.0928], ["Ge", 0.3531, 0.8445, 0.8526], ["Y", 0.531, 0.4682, 0.5671], ["O", 0.2288, 0.5563, 0.8413], ["Ge", 0.4616, 0.647, 0.3276], ["Ge", 0.8741, 0.987, 0.0673], ["O", 0.7667, 0.0337, 0.4183], ["Ge", 0.6759, 0.8712, 0.7449], ["O", 0.6067, 0.0074, 0.2193], ["O", 0.1131, 0.2214, 0.7134], ["Ge", 0.045, 0.3946, 0.0267], ["Ge", 0.499, 0.2126, 0.5974], ["Ge", 0.2365, 0.521, 0.5647], ["O", 0.4073, 0.4185, 0.8493], ["O", 0.7642, 0.2652, 0.297], ["Ge", 0.0045, 0.4233, 0.5405], ["O", 0.7118, 0.7434, 0.7964], ["O", 0.684, 0.4994, 0.6748], ["O", 0.6163, 0.4099, 0.2223], ["O", 0.9727, 0.9326, 0.4153], ["Y", 0.8479, 0.2357, 0.1288], ["O", 0.437, 0.2999, 0.5013], ["O", 0.4705, 0.3466, 0.0537], ["Ge", 0.001, 0.6389, 0.1228], ["O", 0.1454, 0.8596, 0.4947], ["O", 0.969, 0.3972, 0.9007], ["O", 0.2524, 0.8114, 0.9527], ["O", 0.6685, 0.4629, 0.9688], ["O", 0.6631, 0.3897, 0.4688], ["O", 0.4831, 0.7734, 0.8593], ["O", 0.0727, 0.7046, 0.016], ["Y", 0.1283, 0.7061, 0.8375], ["Y", 0.6265, 0.1304, 0.3464], ["O", 0.3843, 0.9828, 0.8493], ["O", 0.5592, 0.6588, 0.2158], ["O", 0.8886, 0.4576, 0.6284], ["O", 0.7433, 0.9193, 0.0486], ["Ge", 0.1207, 0.9708, 0.4048], ["O", 0.1379, 0.8461, 0.7058], ["O", 0.9604, 0.8769, 0.0445], ["O", 0.0441, 0.6858, 0.2581], ["Y", 0.5886, 0.0248, 0.0074], ["Y", 0.8265, 0.6304, 0.6993], ["O", 0.4933, 0.6473, 0.6236], ["O", 0.3234, 0.6684, 0.2979], ["Y", 0.3791, 0.3638, 0.3399], ["O", 0.5053, 0.1616, 0.9019], ["Ge", 0.5605, 0.2897, 0.1465], ["O", 0.8926, 0.1079, 0.9919], ["O", 0.0163, 0.283, 0.5029], ["Ge", 0.3849, 0.1258, 0.8252], ["O", 0.4725, 0.5176, 0.3942], ["O", 0.1615, 0.9577, 0.2666], ["Y", 0.5657, 0.3374, 0.8785], ["O", 0.3444, 0.4752, 0.6472], ["O", 0.8585, 0.6539, 0.1125], ["O", 0.1779, 0.3668, 0.9647], ["O", 0.5876, 0.1187, 0.5309], ["O", 0.1186, 0.4591, 0.6356], ["O", 0.6375, 0.9742, 0.8397], ["Ge", 0.7184, 0.3991, 0.3367], ["O", 0.4358, 0.6119, 0.9944], ["O", 0.7643, 0.3417, 0.8178], ["O", 0.4912, 0.2284, 0.2617], ["O", 0.8015, 0.9234, 0.6832], ["O", 0.9507, 0.7504, 0.7861], ["Ge", 0.4931, 0.7767, 0.5595], ["Y", 0.1785, 0.5563, 0.2995], ["Y", 0.698, 0.553, 0.127], ["Y", 0.7677, 0.0796, 0.5991], ["O", 0.0633, 0.5052, 0.1287], ["O", 0.591, 0.8684, 0.6221], ["Ge", 0.0586, 0.168, 0.5858], ["Y", 0.0932, 0.1667, 0.9307], ["O", 0.571, 0.3115, 0.6851], ["Ge", 0.7594, 0.3736, 0.6685], ["O", 0.6585, 0.2057, 0.0767], ["Ge", 0.2363, 0.8032, 0.6002], ["O", 0.2099, 0.661, 0.5507], ["O", 0.8022, 0.8232, 0.2995], ["O", 0.8811, 0.0415, 0.2122], ["Ge", 0.8562, 0.9565, 0.3334], ["Y", 0.6388, 0.8361, 0.2048], ["O", 0.3683, 0.8509, 0.5516], ["Ge", 0.5201, 0.7324, 0.0005], ["O", 0.2415, 0.4528, 0.4339], ["O", 0.0124, 0.5153, 0.4275], ["O", 0.5024, 0.8604, 0.0714], ["O", 0.8396, 0.4076, 0.0747], ["O", 0.3094, 0.752, 0.7401], ["O", 0.9559, 0.0662, 0.6159], ["O", 0.0265, 0.2665, 0.0913], ["Y", 0.4019, 0.5967, 0.794], ["O", 0.2712, 0.1997, 0.8686], ["O", 0.3942, 0.1466, 0.6781], ["O", 0.8899, 0.7182, 0.548], ["Y", 0.2302, 0.369, 0.7788], ["Y", 0.8978, 0.6619, 0.3777], ["Ge", 0.8188, 0.4392, 0.9252], ["O", 0.1433, 0.0308, 0.0047], ["O", 0.5296, 0.7552, 0.4138], ["O", 0.7901, 0.2509, 0.6044], ["Y", 0.9714, 0.8688, 0.6286], ["O", 0.6611, 0.709, 0.0298], ["O", 0.8477, 0.5757, 0.8798], ["O", 0.1453, 0.0983, 0.4805], ["Y", 0.3335, 0.4585, 0.0291]]}, "run_times": ["r²SCAN and HSE06 on the channel's crystal in our DFT code (8 atoms): 26 s on 16 vCPUs (Intel Xeon).", "melt, quench and vibrations of the glass with PET-MAD, 6 runs (110 atoms): 1,279 to 2,156 s each on 4 vCPUs (AMD EPYC, Intel Xeon).", "r²SCAN relaxation of the glass in our DFT code, 6 runs (110 atoms): 194 to 451 s each on 16 vCPUs (AMD EPYC, Intel Xeon).", "levels of the glass in our DFT code, once with HSE06 and twice with dielectric-dependent PBE0, 6 runs (110 atoms): 304 to 824 s each on 16 vCPUs (AMD EPYC, Intel Xeon).", "melt and quench of the insulator on the channel with PET-MAD, 10 runs (225 atoms): 1,049 to 1,300 s each on 16 vCPUs (AMD EPYC).", "r²SCAN relaxation of the stack in our DFT code, 10 runs (225 atoms): 110 to 532 s each on 16 vCPUs (AMD EPYC, Intel Xeon)."]}